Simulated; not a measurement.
{"formula": "GaS2", "space_group": "P-1", "property": "dielectric response", "method": {"name": "r²SCAN perturbation theory for the field, and r²SCAN+rVV10 finite displacements for the vibrations, at 0 K", "program": "dft", "known_error": "In our tests against measurements, in r²SCAN, electronic permittivities of main-group and closed-shell compounds were typically 4% too high (65 crystals), and static ones under 20 were 4% off (85, mostly measured at room temperature)."}, "notes": ["In our tests on crystals that have gaps under 1.5 eV and no Pb or Bi, the electronic permittivity was up to 40% off.", "The indices and the reflectance, at normal incidence, hold well below the gap and above the vibrations, and the polarisability is by Clausius and Mossotti's relation. A single permittivity is a mean over directions, and the single index and the reflectance follow from the mean electronic permittivity. The principal indices are listed lowest first, and the birefringence is their spread.", "Tensors have x along a and y in the plane of a and b, and a Born tensor is that of the atom at its site's listed position, with a row for each direction of the field. An element's sites are numbered in the structure's order.", "The listed frequencies are harmonic, at Γ and transverse, with each degenerate set given once. Stability away from Γ wasn't calculated.", "The remaining notes are on the crystal's structure and ground state.", "The gap in r²SCAN+rVV10 is typically 20 to 30% too narrow, by our tests."], "caution": "Some of these results are doubtful; see the notes after them.", "values": {"static_permittivity": 8.56, "electronic_permittivity": 5.37, "ionic_permittivity": 3.19, "refractive_index": 2.32, "principal_refractive_indices": [2.136, 2.295, 2.503], "birefringence": 0.367, "reflectance_below_the_gap": 0.158, "electronic_polarisability_Å3_per_formula_unit": 9.43, "static_permittivity_tensor": [[11.9, -0.34, -0.13], [-0.34, 5.24, -0.17], [-0.13, -0.17, 8.52]], "electronic_permittivity_tensor": [[5.32, 0.15, 0.29], [0.15, 4.6, -0.05], [0.29, -0.05, 6.17]], "born_charges_e": [{"site": "Ga", "mean": 2.51, "tensor": [[2.92, -0.1, 0.21], [0, 1.6, -0.27], [0.08, -0.71, 3.02]]}, {"site": "S1", "mean": -0.75, "tensor": [[-0.46, 0.11, -0.06], [0.08, -0.54, 0.34], [-0.01, 0.6, -1.26]]}, {"site": "S2", "mean": -1.76, "tensor": [[-2.46, -0.01, -0.16], [-0.08, -1.07, -0.08], [-0.06, 0.11, -1.76]]}], "infrared_active_frequencies_cm-1": [59, 135, 266, 274, 337, 384], "permittivity_that_each_adds": [1.26, 0.05, 0.67, 0.71, 0.2, 0.29], "other_optical_frequencies_cm-1": [82, 118, 149, 185, 268, 298, 334, 434, 472], "highest_polar_longitudinal_frequency_cm-1": 416}, "structure": {"cell": {"a": 3.68, "b": 5.008, "c": 7.489, "alpha": 101.25, "beta": 96.86, "gamma": 96.01}, "sites": [["Ga", "2i", 0.21, 0.4938, 0.3301], ["S", "2i", 0.1502, 0.6793, 0.0863], ["S", "2i", 0.3166, 0.775, 0.6267]], "relaxed_in": "r²SCAN+rVV10", "starting_structure": "a calculated one from the Alexandria database"}, "ground_state": {"method": "r²SCAN+rVV10", "program": "dft", "energy_above_hull_meV_per_atom": 118, "magnetic_order": "none"}, "notes_on_the_results": {"notes": ["Light that passes straight through the layers has indices of 2.290 and 2.486, which differ by 0.195. The least direct gap is only 1.43 eV in r²SCAN+rVV10, whose gaps are usually too narrow, so the electronic permittivity and the figures that grow with it may be too large. In our tests r²SCAN's ε∞ was 7% above measurement in GaAs, but 29% in Cu₂O, whose band edge has d states.", "For a field straight across the layers the static permittivity is 5.32. Of the 3.19 that the ions add to the mean permittivity, 1.26 comes from the vibration at 59 cm⁻¹ (kinetic energy 80% S and 20% Ga), 0.71 from that at 274 cm⁻¹ (76% S and 24% Ga) and 0.67 from that at 266 cm⁻¹ (80% S and 20% Ga). The polar vibrations' mean frequency, weighted by what each adds and taken over inverse squares, is 91 cm⁻¹.", "The lowest optical vibration's kinetic energy is 80% S and 20% Ga, and the highest one's 100% S.", "The structure's symmetry forbids piezoelectricity."]}, "run_times": {"this_property": ["r²SCAN+rVV10 finite-difference Γ-point phonons with their ground state (6 atoms, 192 k-points): 51 s on 16 vCPUs (AMD EPYC).", "r²SCAN DFPT permittivity and Born charges with their ground state (6 atoms, 192 k-points, further k-points of its own for the field's response): 75 s on 16 vCPUs (Intel Xeon).", "Together these used 34 vCPU-minutes."]}}